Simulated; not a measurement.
{"step": "TiCpCl3* → TiCpCl2* + Cl*", "covered_by": "Cl*, 12 in the cell, or 8.8 a nm²", "abbreviations": {"Cp": "cyclopentadienyl, C5H5"}, "face": "C54-TiSi₂(111)", "about": "Part of a network of reactions for the thermal atomic layer deposition of TiSi2 on itself. The slab was cut from the crystal at rev-vdW-DF2's lattice (a = 4.805, b = 8.267, c = 8.541 Å), and is 6.9 Å thick, with its lowest 42% of atoms held and Si outermost. In rev-vdW-DF2 it had the lowest surface energy of 26 endings of 9 low-index faces that aren't polar, each in its smallest cell, at chemical potentials midway between those of the film's equilibria with its two neighbouring solids. In rev-vdW-DF2's tests of this slab with Cl, CO and an adatom, a finer k-mesh than the energies' moved an energy of adsorption by up to 0.01 eV (1.1%), a wider cell (where the site was the same) by 0.006 eV (0.5%), and more held layers by 0.04 eV (3.5%), where the percentages are of those energies' mean size. The film is taken to be this form of the crystal, though it may grow in another, or be amorphous.", "method": "Plane-wave PAW DFT in our DFT code. rev-vdW-DF2 made the structures and vibrations, from starts that learned potentials proposed, and r²SCAN+rVV10, optB88-vdW and RPBE are single points on those structures. optB88-vdW is close kin to rev-vdW-DF2, so their agreement shows little. RPBE has no dispersion, so it binds large fragments too weakly, to the slab and to each other. A star marks what is adsorbed. Energies are electronic, with no zero-point energy unless they say so. PET-MAD ran with D3 dispersion. The slab is Ti24Si48, with its lowest 30 atoms held, in a cell of 1.36 nm² by 27.5 Å, with a dipole correction. Its k-mesh is 2×2 shifted for structures and 3×3 for energies, which are extrapolated from a Gaussian smearing of 0.2 eV. Each energy had a search for lower electronic states. rev-vdW-DF2's also tested for a magnet, and the other methods have spin only where it found one. In a bond or a structure the slab's atoms are marked (s) and the layer's (l), and z is from the slab's highest atom under the layer alone. Atoms count as bonded within 1.22 times the sum of their covalent radii plus 0.1 Å, and hollows of different stacking aren't told apart. Wavenumbers are with the slab held still, so by the reduced mass the stretch of a bond to one of its atoms is too low, by up to about half where that atom is much the lighter. The layer is held still too, so the stretch of a heavy atom's bond to one of its light atoms can be several times too low. The layer's copies are spectators, and whatever the equation names is added to them. Every structure has that same count, which stay whole on the slab but are arranged anew, and its energy is taken against the layer alone, as its own search arranged it, which needn't be the lowest way. What is added can squeeze the spectators into the rest of a small cell, which can cost more than on a wide face at this coverage. Only a metal atom that is added, bare or in a complex, may bond to spectators, and not if one of its ligands is their like. Any other bond to one counts as another species, and so as another step. Whether such a layer would form, or last at a process's temperature, isn't tested here. Each reactant and product is at its lowest found, in a cell of its own with the whole layer. But TiCpCl3* was sought by landing the free molecule, so a lower form may lie behind a barrier. A path may pass through such a form, and the values still count from the given one.", "the_layer_alone_in_rev-vdW-DF2": {"copies_by_their_bonds": {"Cl to 1 Si and 1 Ti": 5, "Cl to 1 Si": 5, "Cl to 1 Si and 2 Ti": 2}, "it_rebuilds_the_face": "It moves atoms of the slab by up to about 1.8 Å."}, "search": "The learned potential PET-MAD began 18 scans and 40 guesses with the bonds half made, tried tops in 144 further arrangements of the spectators, and refined the lowest. DFT tried 1 of its lowest paths, and a lower one may exist. Moves between sites, of the spectators too, are taken to be faster than the step.", "known_errors": ["Against 15 barriers of small molecules on Ru, Rh, Ir and NiAl, derived from measurements (three are those of functionals that match molecular beams, one of them RPBE), the mean absolute error was 0.41 eV (46% of the mean size) in rev-vdW-DF2, 0.50 (55%) in r²SCAN+rVV10, 0.35 (39%) in optB88-vdW and 0.16 (18%) in RPBE. On average rev-vdW-DF2 put the 7 from the gas 0.56 eV (77%) too low, the 5 splittings on the surface 0.29 eV (31%) too low and the 3 recombinations 0.28 eV (22%) too high. In rev-vdW-DF2, 29 differences between them of over 0.2 eV (0.87 on average) were 58% off, and 86% had the right sign. So rev-vdW-DF2 missed our pass mark (0.2 eV and 25%, with differences under 50% off and 85% right in sign). RPBE met it. Trends between faces are barely tested. No measured case had a halogen, a precursor or a large ligand, or was on Mo or a silicide.", "In all 26 whole reactions that were checked against tabulated enthalpies (of metal halides, carbonyls and RuO₄), all four methods put the way from the gaseous precursor to the film too far uphill, by a mean 1.6 to 1.9 eV a molecule (47% to 57% of the mean size). Their spread doesn't show this error, and how it's shared among the steps is unknown.", "That check is of clean faces. Among spectators only two values were checked, water's binding among O on Ru and CO's barrier to burning among O on Rh (with 0.44 of a layer, against the measured 0.5), and the mean absolute error was 0.18 eV (20% of the mean size) in rev-vdW-DF2, 0.33 (37%) in r²SCAN+rVV10, 0.18 (21%) in optB88-vdW and 0.27 (30%) in RPBE. These are too few for a pass.", "A lower arrangement may exist. A fragment that is no step's reactant has seldom had such a start.", "Of 161 random states and tops on covered faces, a search twice as long from another seed found one lower by over 0.1 eV for 29 (18%), by 1.12 eV at most, and only a higher one for 25. It found one for 1 of the 2 that had none.", "In 14 random cases with no spin in the narrower cells, VASP's r²SCAN+rVV10 gave the saddles' heights over their two ends within 0.008 eV of this program's on average (1.0% of their mean size), and 0.04 eV at worst."], "outcome": "On the lowest proposed path DFT found no saddle, and its products relaxed straight back to the reactants. The path may rise further, so the barrier is a lower bound for it. The top is no stationary point: DFT relaxed it with its reacting coordinates held where PET-MAD's path was highest, and with springs on any other bond within the adsorbate that was about to part.", "top_above_the_reactants_eV": {"covered": {"r²SCAN+rVV10": 2.16, "optB88-vdW": 2.09, "RPBE": 3.04}}, "top_above_the_free_molecule_eV": {"covered": {"r²SCAN+rVV10": 1.52, "optB88-vdW": 1.28, "RPBE": 3.36, "signs": "agree"}}, "rates": {"about": "By transition-state theory, at kT/h over the highest in free energy of the top and the two sides, with no tunnelling, diffusion or count of equivalent paths. Where two fragments meet, a constant is per site, and is to be multiplied by both coverages. The adsorbate's atoms vibrate harmonically on a rigid slab, with imaginary modes and those under 50 cm⁻¹ raised to that, which understates the entropy of what is loosely bound. They leave out the layer's own vibrations and the entropy of its arrangements. The products apart have no energy here, so no rise to them is counted.", "°C": [200, 300, 400], "forward": {"rev-vdW-DF2_zero_point_change_to_the_top_eV": 0.0, "rev-vdW-DF2_prefactor_over_the_top_at_300_°C_per_s": "2.2e+11", "log10_rate_constant_per_s": {"rev-vdW-DF2": [-9.7, -6.0, -3.5], "r²SCAN+rVV10": [-11.7, -7.7, -4.9], "optB88-vdW": [-11.0, -7.1, -4.3], "RPBE": [-21.1, -15.4, -11.5], "range": [11.4, 9.4, 8.0], "range_without_RPBE": [2.0, 1.7, 1.4]}}, "from_the_gas": {"about": "Of an ideal gas that is trapped at every collision, and then either leaves or takes this step, on 15 sites a nm². It assumes a free way to where the path begins, which may be a ready hole in the layer, so the real chance may be orders of magnitude lower.", "collisions_per_site_and_s_at_10_Pa": [5500.0, 5000.0, 4600.0], "log10_chance_per_collision_if_the_way_in_is_free": {"rev-vdW-DF2": [-21.1, -18.3, -16.4], "r²SCAN+rVV10": [-22.7, -19.7, -17.5], "optB88-vdW": [-20.1, -17.6, -15.7], "RPBE": [-42.3, -35.9, -31.3], "range": [22.2, 18.3, 15.6], "range_without_RPBE": [2.6, 2.1, 1.8]}}}, "in_rev-vdW-DF2": {"apart": {"TiCpCl3*": "it lies clear of the slab"}, "along_the_path": {"before": {"eV_against_the_top_on_the_structures_mesh": -0.4, "parting_Ti1–Cl12_Å": 3.2, "bonded": "Ti to 1 Si; Cl to 1 Si and 1 Ti"}, "top": {"eV_against_the_top_on_the_structures_mesh": 0.0, "parting_Ti1–Cl12_Å": 2.64, "bonded": "Ti to 1 Si; Cl to 1 Si"}}, "at_the_top": {"bonds_to_the_slab_Å": {"Ti1–Si(s)": [2.82], "Cl12–Si(s)": [2.35]}, "own_bonds_Å": {"Ti1–C2": 2.37, "Ti1–C4": 2.4, "C2–C4": 1.42, "Ti1–C6": 2.42, "C4–C6": 1.42, "Ti1–C8": 2.38, "C6–C8": 1.41, "Ti1–C10": 2.35, "C2–C10": 1.42, "C8–C10": 1.42, "Ti1–Cl12": 2.64, "Ti1–Cl13": 2.25, "Ti1–Cl14": 2.25}, "bader_charge_e": -0.24, "bader_charges_e": {"Ti1": 1.73, "C2": -0.12, "C4": -0.14, "C6": -0.12, "C8": -0.12, "C10": -0.12, "Cl12": -0.66, "Cl13": -0.54, "Cl14": -0.53}, "work_function_eV": {"the_layer_alone": 5.43, "with_it": 4.89}, "wavenumbers_cm-1": "34 43 58 66 76 85 99 134 147 155 171 186 246 256 279 345 391 405 586 589 806 818 829 833 835 908 912 1010 1019 1060 1061 1132 1255 1364 1366 1431 1434 3143 3148 3160 3164 3179", "to_the_nearest_spectators_Å": ["H5–Cl(l) 2.66", "Cl12–Cl(l) 2.90", "H5–Cl(l) 3.07"], "structure_Å": "Ti1 0.00 0.00 2.75; C2 1.30 -1.34 4.20; H3 2.36 -1.12 4.30; C4 0.72 -2.23 3.27; H5 1.27 -2.84 2.56; C6 -0.69 -2.21 3.46; H7 -1.41 -2.78 2.89; C8 -0.98 -1.29 4.50; H9 -1.96 -1.01 4.84; C10 0.26 -0.75 4.96; H11 0.37 0.02 5.72; Cl12 -2.04 -0.52 1.15; Cl13 1.97 1.05 2.44; Cl14 -1.20 1.69 3.64; Si(s) -0.11 0.04 -0.07; Cl(l) -0.13 -3.40 0.37; Cl(l) -4.45 -1.94 0.42; Cl(l) 3.96 -4.08 1.76"}}, "notes": ["In RPBE the reactant lies above the free molecule at this structure, so barriers and rates from that state mean little there."], "notes_on_the_results": {"doubts": ["TiCpCl3*, with the layer, moves an atom of the slab by about 1.9 Å, so it doesn't simply lie on the face as that was cut.", "The top, with the layer, moves an atom of the slab by about 2.3 Å, so it doesn't simply lie on the face as that was cut."]}, "run_times": ["a search for a fragment's layers with the learned potential PET-MAD (96 atoms): 2,036 s on 16 vCPUs (AMD EPYC).", "anneals by molecular dynamics, and relaxations with a learned potential, and not DFT (84 atoms): 110 s on one shared H100.", "relaxations with a learned potential, and not DFT (84 atoms): 1 s on one shared H100.", "rev-vdW-DF2 relaxation of a slab in our DFT code, 5 runs (84 atoms): 70 to 162 s each on 16 vCPUs (AMD EPYC, Intel Xeon).", "rev-vdW-DF2 single point on a slab in our DFT code, with a search for lower electronic states, 4 runs (84 to 98 atoms): 32 to 326 s each on 16 vCPUs (AMD EPYC).", "a search for a fragment's poses with the learned potential PET-MAD (86 atoms): 881 s on 16 vCPUs (AMD EPYC).", "a search for a step's saddles with the learned potential PET-MAD, 2 runs (86 to 98 atoms): 1,390 to 3,085 s each on 16 vCPUs (AMD EPYC).", "a search for a fragment's poses among spectators with the learned potential PET-MAD (98 atoms): 827 s on 16 vCPUs (AMD EPYC).", "rev-vdW-DF2 search for a saddle and its ends in our DFT code, with the learned potential PET-MAD choosing the steps (98 atoms): 4,138 s on 16 vCPUs (Intel Xeon).", "r²SCAN+rVV10 single point on a slab in our DFT code, with a search for lower electronic states, 2 runs (84 to 98 atoms): 136 to 217 s each on 16 vCPUs (AMD EPYC).", "optB88-vdW single point on a slab in our DFT code, with a search for lower electronic states, 2 runs (84 to 98 atoms): 69 to 75 s each on 16 vCPUs (AMD EPYC).", "RPBE single point on a slab in our DFT code, with a search for lower electronic states, 2 runs (84 to 98 atoms): 43 to 127 s each on 16 vCPUs (AMD EPYC, Intel Xeon).", "rev-vdW-DF2 force constants of an adsorbate by finite differences in our DFT code, 3 runs (98 atoms): 351 to 622 s each on 16 vCPUs (AMD EPYC)."]}